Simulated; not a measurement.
{"material": "amorphous SiO₂/largely crystalline HfO₂ with an oxide layer of 50% La and 50% Nb", "family": "dipole layers between amorphous silica and largely crystalline hafnia", "design": {"dopant": "La", "codopant": "Nb", "share": 50}, "added_cations_1e14_per_cm2": {"La": 3.63, "Nb": 3.63}, "method": "Learned potentials made this structure. NEP89 quenched the two films, and PET-MAD relaxed them, and then, with every mass set to 25 u, melted the middle of the stack at 5000 K, held it at 3200 K for 4.5 ps, cooled it to 1400 K in 9 ps and then to 100 K, and relaxed it. r²SCAN at 500 eV (PAW, Γ point, dipole correction) then relaxed it for up to 12 steps, towards 0.12 eV/Å. Atoms tagged 0 stayed where the potentials put them, and those tagged 2 moved as one body. The undoped stacks' and crystalline oxides' values were calculated beforehand in the DFT code, with the same PAW files. A threshold shift is the vacuum step of a blank, which is the same stack with a layer of HfO₂, less this stack's.", "check_against_measurements": "This method missed its check: for six elements, differences between mean shifts were 0.32 V off, where 0.25 was allowed and predicting no change gives 0.44. That supports a large change's direction, and not its size. The other quantities are unchecked. No measured shift was compared for Nb.", "limits": "There is no silicon channel, gate metal or fixed charge, and the layer was put at the interface by hand. The potentials have no explicit long-range electrostatics. PET-MAD's energies favour large dipoles more than r²SCAN's do, so it probably exaggerates differences between layers. The slab's free faces can set its gap. The melt's height is fixed by an assumed volume for each oxide, which the added thickness mostly repeats.", "note": "This is one small glass. Its step scatters from glass to glass by 0.6 to 1.2 V, depending on the layer, so only the mean of many is a prediction. A state's shares are as the DFT code divides it among the atoms, and another division would give other shares.", "zero_of_the_shifts": "The blank only adds HfO₂ to HfO₂, which should shift nothing, yet its vacuum step lies 0.26 ± 0.05 V from that of the stack with no layer, for an unknown cause. So the zero of these shifts is unsure by about that much, and those from the blank were mostly more negative than the measured ones.", "threshold_shift_of_all_cells_V": {"mean": -0.347, "standard_error": 0.067, "cells": 127, "mean_from_the_stack_with_no_layer": -0.077}, "r2SCAN": {"vacuum_step_hafnia_less_silica_eV": -1.37, "slab_gap_eV": 3.362, "highest_filled_state_shares": {"O": 0.95, "Si": 0.04, "Hf": 0.0, "La": 0.0, "Nb": 0.0}, "lowest_empty_state_shares": {"O": 0.3, "Si": 0.0, "Hf": 0.04, "La": 0.01, "Nb": 0.65}, "threshold_shift_V": -0.248, "largest_force_left_eV_per_angstrom": 0.078, "dopants": {"La": {"effective_coordination_number": 5.2, "oxygen_bond_angstrom": 2.442, "share_of_its_oxygens_on_Si": 0.7, "share_of_its_oxygens_on_Hf": 0.13}, "Nb": {"effective_coordination_number": 4.68, "oxygen_bond_angstrom": 1.928, "share_of_its_oxygens_on_Si": 0.1, "share_of_its_oxygens_on_Hf": 0.65}}, "Si_O_Si_bridges": 42, "oxygens_on_one_Si": 13, "O_O_bonds": 0}, "structure_from_the_learned_potentials": {"cell_angstrom": [10.5, 10.5, 30.0], "elements": "O O O O O O Si Si O Si Si O Si Si O O O Si O O O O O Si O Si O O O O O O Si O O Si Si Si O Si O O O O Si O O O Si O O Si Si Si O Si O O O Si O Si O O O Si O O O Si O O O Hf O Hf O O Hf O O O O O Hf Hf O O O O O O Hf O Hf O O O O Hf O O O O O O Hf Hf Hf Hf O O Hf O O O Hf Hf O O O Hf O O O Hf Hf Hf O Hf O O O Hf Hf O O Hf O O O O O Hf O O O O La O O La O La O La O Nb O O Nb O O Nb O Nb O O", "tags": "010010110101110000001111100001100101110110010101000011100010001111111111211221122212122212112112111122211112121122222122212122222121121112112111111111111111111111111111", "positions_angstrom": [[6.141, 8.973, 7.538], [9.225, 10.071, 15.073], [9.391, 1.949, 9.298], [10.166, 5.298, 6.492], [1.082, 7.902, 10.195], [6.963, 2.756, 8.65], [7.707, 1.849, 9.739], [9.286, 5.849, 15.716], [1.742, 6.793, 5.72], [4.953, 8.752, 10.514], [8.683, 5.002, 7.098], [0.59, 0.82, 11.211], [8.32, 8.735, 15.191], [3.392, 8.701, 13.186], [5.403, 3.307, 6.692], [3.148, 7.397, 7.896], [1.824, 9.548, 8.221], [3.17, 6.574, 6.492], [3.683, 3.306, 8.67], [4.172, 9.455, 9.287], [6.316, 9.323, 11.2], [7.835, 8.716, 16.723], [9.776, 5.21, 10.992], [3.38, 3.631, 10.282], [5.412, 7.269, 10.171], [0.199, 6.823, 6.242], [8.494, 9.266, 6.814], [4.538, 7.1, 5.763], [6.724, 8.22, 5.242], [3.668, 2.513, 11.367], [0.545, 3.654, 12.626], [7.877, 6.436, 6.876], [0.592, 8.653, 8.808], [1.172, 3.695, 15.155], [10.077, 9.801, 9.291], [9.88, 0.612, 10.206], [0.855, 7.777, 11.812], [5.261, 0.314, 14.393], [7.638, 0.006, 9.052], [8.501, 4.537, 10.22], [3.889, 10.122, 13.799], [3.407, 5.007, 6.743], [8.854, 4.558, 8.671], [1.259, 6.235, 12.187], [5.357, 8.448, 6.181], [5.824, 10.011, 15.634], [4.016, 9.436, 6.523], [9.688, 2.199, 14.438], [8.147, 7.855, 6.032], [7.968, 3.675, 6.412], [6.979, 1.038, 6.705], [7.304, 10.127, 7.525], [10.442, 3.592, 14.141], [5.64, 5.721, 10.072], [6.438, 1.421, 10.781], [4.506, 4.257, 7.659], [0.11, 7.644, 7.644], [5.345, 5.358, 8.572], [7.348, 8.569, 13.908], [3.329, 9.028, 7.971], [9.567, 7.525, 5.264], [6.842, 2.643, 7.04], [8.024, 3.175, 10.896], [8.622, 0.306, 11.491], [3.888, 8.583, 11.68], [6.977, 0.208, 11.696], [4.569, 4.77, 10.858], [1.762, 8.721, 12.891], [7.208, 5.559, 10.576], [0.801, 4.817, 11.534], [9.882, 8.235, 12.237], [1.896, 4.328, 10.439], [10.358, 3.566, 24.756], [3.023, 7.333, 18.054], [10.318, 4.964, 20.979], [10.356, 10.256, 23.23], [5.107, 9.138, 22.943], [6.713, 5.324, 21.079], [5.172, 6.596, 20.62], [5.106, 6.416, 22.744], [5.107, 3.886, 22.934], [6.854, 3.567, 24.753], [1.587, 0.345, 18.807], [8.606, 9.141, 22.938], [5.326, 9.744, 20.439], [6.856, 5.005, 23.224], [10.359, 6.372, 24.696], [10.354, 1.123, 24.707], [2.932, 2.713, 20.473], [1.605, 9.136, 22.939], [0.024, 3.322, 17.887], [3.346, 5.46, 21.054], [1.606, 7.664, 24.327], [3.425, 10.407, 21.067], [3.644, 4.033, 19.235], [8.607, 3.891, 22.941], [1.978, 7.93, 19.87], [9.971, 7.461, 20.094], [5.522, 3.465, 18.52], [6.477, 5.377, 17.699], [5.114, 1.165, 22.746], [8.606, 6.419, 22.741], [3.353, 8.812, 24.758], [7.031, 0.123, 21.115], [3.083, 3.384, 17.48], [9.26, 10.34, 18.771], [5.923, 8.802, 17.237], [1.606, 2.417, 24.332], [8.114, 6.693, 20.431], [5.106, 7.665, 24.33], [1.89, 5.373, 18.876], [3.743, 4.543, 14.01], [10.358, 5.003, 23.224], [3.357, 6.37, 24.7], [1.611, 6.413, 22.741], [10.355, 8.814, 24.754], [3.356, 10.25, 23.229], [1.587, 4.606, 16.815], [6.856, 6.373, 24.698], [6.857, 8.814, 24.756], [8.607, 1.171, 22.746], [1.813, 1.186, 20.686], [1.608, 3.884, 22.938], [6.874, 1.975, 16.7], [3.358, 3.564, 24.755], [3.357, 5.002, 23.225], [8.606, 7.669, 24.326], [5.108, 2.419, 24.328], [3.359, 1.122, 24.699], [0.302, 9.082, 19.235], [1.602, 1.164, 22.749], [6.569, 8.044, 21.062], [2.918, 6.082, 16.444], [6.857, 10.256, 23.231], [8.803, 0.852, 20.501], [0.035, 10.226, 21.045], [5.567, 6.849, 16.52], [8.607, 2.418, 24.333], [4.437, 8.161, 19.491], [10.456, 2.258, 20.614], [6.861, 1.124, 24.707], [1.424, 0.389, 15.737], [4.559, 5.807, 18.781], [1.388, 6.242, 20.646], [6.359, 0.609, 13.171], [6.102, 5.625, 13.667], [5.354, 4.321, 16.103], [8.404, 5.083, 19.086], [8.068, 6.833, 12.767], [5.934, 10.174, 18.668], [4.877, 1.864, 14.785], [0.173, 0.241, 13.337], [3.869, 7.484, 14.101], [5.281, 3.225, 12.78], [9.478, 4.934, 14.32], [9.053, 1.271, 16.734], [9.179, 7.315, 14.994], [4.642, 5.864, 14.836], [3.758, 8.883, 16.978], [8.297, 2.39, 19.291], [5.149, 2.53, 16.79], [0.023, 5.854, 16.698], [7.942, 5.324, 16.385], [2.448, 10.367, 17.105], [6.86, 7.038, 18.834], [9.654, 3.69, 19.466], [1.336, 8.609, 17.547], [3.927, 1.035, 17.193]]}, "structure_after_r2SCAN": {"cell_angstrom": [10.5, 10.5, 30.0], "elements": "O O O O O O Si Si O Si Si O Si Si O O O Si O O O O O Si O Si O O O O O O Si O O Si Si Si O Si O O O O Si O O O Si O O Si Si Si O Si O O O Si O Si O O O Si O O O Si O O O Hf O Hf O O Hf O O O O O Hf Hf O O O O O O Hf O Hf O O O O Hf O O O O O O Hf Hf Hf Hf O O Hf O O O Hf Hf O O O Hf O O O Hf Hf Hf O Hf O O O Hf Hf O O Hf O O O O O Hf O O O O La O O La O La O La O Nb O O Nb O O Nb O Nb O O", "tags": "010010110101110000001111100001100101110110010101000011100010001111111111211221122212122212112112111122211112121122222122212122222121121112112111111111111111111111111111", "positions_angstrom": [[6.141, 8.973, 7.538], [9.286, 9.984, 14.958], [9.391, 1.949, 9.298], [10.166, 5.298, 6.492], [1.096, 7.879, 10.176], [6.963, 2.756, 8.65], [7.709, 1.821, 9.725], [9.388, 5.774, 15.642], [1.742, 6.793, 5.72], [4.979, 8.735, 10.485], [8.683, 5.002, 7.098], [0.64, 0.82, 11.17], [8.401, 8.645, 15.119], [3.436, 8.617, 13.145], [5.403, 3.307, 6.692], [3.148, 7.397, 7.896], [1.824, 9.548, 8.221], [3.17, 6.574, 6.492], [3.683, 3.306, 8.67], [4.172, 9.455, 9.287], [6.341, 9.303, 11.161], [7.925, 8.659, 16.652], [9.766, 5.185, 10.981], [3.373, 3.626, 10.268], [5.453, 7.26, 10.136], [0.199, 6.823, 6.242], [8.494, 9.266, 6.814], [4.538, 7.1, 5.763], [6.724, 8.22, 5.242], [3.661, 2.496, 11.338], [0.562, 3.581, 12.533], [7.877, 6.436, 6.876], [0.592, 8.653, 8.808], [1.264, 3.605, 15.032], [10.077, 9.801, 9.291], [9.908, 0.622, 10.195], [0.874, 7.734, 11.792], [5.322, 0.226, 14.349], [7.638, 0.006, 9.052], [8.491, 4.506, 10.212], [3.952, 10.028, 13.765], [3.407, 5.007, 6.743], [8.854, 4.558, 8.671], [1.261, 6.189, 12.165], [5.357, 8.448, 6.181], [5.892, 9.933, 15.588], [4.016, 9.436, 6.523], [9.734, 2.141, 14.383], [8.147, 7.855, 6.032], [7.968, 3.675, 6.412], [6.979, 1.038, 6.705], [7.304, 10.127, 7.525], [10.5, 3.519, 14.06], [5.634, 5.707, 10.074], [6.441, 1.396, 10.775], [4.506, 4.257, 7.659], [0.11, 7.644, 7.644], [5.345, 5.358, 8.572], [7.383, 8.446, 13.884], [3.329, 9.028, 7.971], [9.567, 7.525, 5.264], [6.842, 2.643, 7.04], [8.021, 3.146, 10.898], [8.653, 0.308, 11.448], [3.911, 8.527, 11.636], [7.016, 0.174, 11.658], [4.56, 4.761, 10.852], [1.805, 8.651, 12.867], [7.198, 5.516, 10.566], [0.801, 4.785, 11.49], [9.91, 8.209, 12.214], [1.893, 4.329, 10.383], [10.466, 3.398, 24.622], [3.139, 7.21, 17.932], [10.436, 4.795, 20.846], [10.464, 10.089, 23.097], [5.215, 8.97, 22.81], [6.81, 5.182, 20.945], [5.28, 6.453, 20.502], [5.214, 6.248, 22.61], [5.215, 3.719, 22.8], [6.963, 3.399, 24.62], [1.68, 0.192, 18.688], [8.714, 8.974, 22.804], [5.44, 9.617, 20.318], [6.964, 4.837, 23.09], [10.467, 6.205, 24.562], [10.462, 0.955, 24.574], [3.015, 2.561, 20.351], [1.714, 8.969, 22.805], [0.141, 3.18, 17.764], [3.456, 5.307, 20.93], [1.714, 7.496, 24.194], [3.522, 10.253, 20.937], [3.742, 3.896, 19.136], [8.716, 3.724, 22.808], [2.106, 7.794, 19.758], [10.1, 7.292, 19.98], [5.604, 3.312, 18.441], [6.562, 5.244, 17.594], [5.222, 0.998, 22.613], [8.715, 6.251, 22.608], [3.462, 8.645, 24.624], [7.15, -0.041, 20.991], [3.181, 3.27, 17.372], [9.362, 10.172, 18.665], [6.011, 8.684, 17.168], [1.715, 2.25, 24.199], [8.224, 6.54, 20.303], [5.214, 7.498, 24.197], [2.002, 5.248, 18.756], [3.792, 4.437, 13.974], [10.467, 4.835, 23.091], [3.465, 6.202, 24.566], [1.719, 6.246, 22.608], [10.463, 8.646, 24.621], [3.464, 10.083, 23.096], [1.689, 4.487, 16.697], [6.964, 6.205, 24.565], [6.965, 8.647, 24.623], [8.716, 1.003, 22.613], [1.918, 1.024, 20.559], [1.716, 3.716, 22.804], [6.953, 1.893, 16.586], [3.466, 3.396, 24.621], [3.466, 4.835, 23.091], [8.714, 7.501, 24.192], [5.216, 2.251, 24.195], [3.467, 0.954, 24.565], [0.412, 8.929, 19.115], [1.711, 0.996, 22.616], [6.685, 7.895, 20.941], [3.02, 5.96, 16.326], [6.965, 10.089, 23.098], [8.909, 0.696, 20.373], [0.143, 10.059, 20.921], [5.638, 6.74, 16.438], [8.715, 2.251, 24.199], [4.586, 8.032, 19.33], [10.556, 2.097, 20.484], [6.969, 0.956, 24.573], [1.514, 0.26, 15.612], [4.668, 5.664, 18.67], [1.483, 6.112, 20.512], [6.434, 0.529, 13.151], [6.159, 5.509, 13.581], [5.444, 4.21, 16.018], [8.504, 4.919, 18.978], [8.12, 6.742, 12.722], [6.022, 10.102, 18.56], [4.919, 1.774, 14.721], [0.282, 0.199, 13.291], [3.926, 7.384, 14.023], [5.328, 3.137, 12.712], [9.558, 4.868, 14.242], [9.093, 1.138, 16.648], [9.282, 7.246, 14.94], [4.706, 5.767, 14.763], [3.855, 8.767, 16.864], [8.407, 2.229, 19.162], [5.213, 2.411, 16.698], [0.126, 5.742, 16.624], [8.031, 5.254, 16.289], [2.532, 10.231, 16.98], [6.986, 6.908, 18.708], [9.765, 3.534, 19.342], [1.44, 8.464, 17.425], [3.982, 0.922, 17.108]]}, "run_times": ["melt and quench of 2 cells with the learned potential PET-MAD, 64 runs (168 atoms): 2,417 to 5,120 s each on 4 vCPUs (AMD EPYC, Intel Xeon).", "r²SCAN relaxation, 127 runs (168 atoms): 125 to 1,059 s each on 16 vCPUs (AMD EPYC, Intel Xeon).", "HSE06 single point, 4 runs (168 atoms): 414 to 1,059 s each on 16 vCPUs (AMD EPYC, Intel Xeon)."]}